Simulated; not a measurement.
{"formula": "ZnSO4", "space_group": "Pnma", "property": "spin–orbit splittings at the band edges", "method": {"name": "r²SCAN with spin–orbit coupling", "program": "dft", "known_error": "In our tests on 11 semiconductors with no atom heavier than tellurium, r²SCAN's split-off energies were typically 5% under the measured ones (in Carrier and Wei, arXiv:cond-mat/0403409), while its gaps are usually too narrow, and its spin splittings have had only one test against measurement (Sakano et al., arXiv:1205.3005)."}, "notes": ["The bands, and so the gap, were made self-consistent with spin–orbit coupling, with no atom moved.", "The crystal has an inversion, which with time reversal keeps every level twofold, so no band's spins are split.", "Coordinates of k are in the reciprocal axes of the conventional cell.", "The remaining notes are on the crystal's structure and ground state.", "The gap in r²SCAN is typically 20 to 30% too narrow, by our tests."], "values": {"r²SCAN_gap_without_the_coupling_eV": 4.84, "r²SCAN_gap_with_the_coupling_eV": 4.84, "valence_top_at": "near k = (0, 0, 0.48)", "conduction_bottom_at": "Γ", "valence_spin_splitting_meV": 0, "valence_spin_splitting_coefficient_α_eV_Å": 0, "conduction_spin_splitting_meV": 0, "conduction_spin_splitting_coefficient_α_eV_Å": 0}, "structure": {"cell": {"a": 8.615, "b": 6.677, "c": 4.763}, "sites": [["Zn", "4a", 0, 0, 0], ["S", "4c", 0.1785, 0.25, 0.4709], ["O", "4c", 0.1261, 0.25, 0.7676], ["O", "4c", 0.353, 0.25, 0.453], ["O", "8d", 0.125, 0.0663, 0.3332]], "relaxed_in": "r²SCAN", "starting_structure": "a measured one from the Crystallography Open Database"}, "ground_state": {"method": "r²SCAN", "program": "dft", "energy_above_hull_meV_per_atom": 0, "magnetic_order": "none"}, "notes_on_the_results": {"notes": ["Without the coupling, neither edge is a threefold level that lies clear of the other bands, so no split-off energy is given."]}, "run_times": {"this_property": ["r²SCAN+SOC single point with band energies (24 atoms, 36 k-points, with a search for the band edges): 8.7 min on 16 vCPUs (AMD EPYC)."]}}